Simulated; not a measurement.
{"formula": "CoPa2SnO8", "space_group": "Cmmm", "property": "relaxed structure and formation energy", "method": {"name": "r²SCAN+U (U = 2.3 eV on Co)", "program": "dft", "known_error": "On oxides and halides with a U in our tests, it missed measured formation enthalpies by 0.03 eV per atom and volumes by 1% on average."}, "notes": ["A learned potential took the relaxation's first steps, and DFT finished it. No distortion of lower symmetry was looked for, except any that an order of spins or orbitals brings, so the crystal may be unstable against one.", "The values with spin–orbit coupling rest on a further run, with no atom moved and the spins started along c. All the others leave it out. With Pa to Cm we haven't tested the coupling's effect on the formation energy against measurement, and it can differ much between functionals and between programs.", "The hull is built from a list of measured and predicted phases of these elements, in the same method. Most of those were relaxed by a learned potential and then loosely by DFT, which in a few left the potential's cell as it was.", "The energies of the metals with a U, and of O₂, F₂ and Cl₂, each have a shift that is fitted to measured formation enthalpies.", "A label such as O1 counts that element's sites, in the structure's order.", "Our list of phases has no other structure of this formula, so none was compared.", "Few compounds of Pa have been made, so a missing competing phase is likelier than usual.", "Protactinium has no stable isotope, so this crystal is radioactive.", "Its gap is called direct or indirect in the zone of the magnetic cell, which is twice as large as the crystal's primitive cell and folds its bands.", "In our tests on oxides, the gap in r²SCAN with a U missed measured ones by 0.5 eV on average, and was about as often too wide as too narrow.", "With spin–orbit coupling a gap in r²SCAN+U is usually too narrow, so it needn't be nearer the real one than the gap without.", "r²SCAN+U can choose the wrong magnetic order, or give one to a crystal that really has none."], "caution": "Some of these results are doubtful; see the notes after them.", "values": {"formation_energy_eV_per_atom": -2.938, "energy_above_hull_meV_per_atom": 66, "band_gap_eV": 3.18, "gap_is_direct": false, "least_direct_gap_eV": 3.22, "density_g_per_cm3": 7.84, "volume_Å3_per_atom": 13.54, "magnetic_order": "antiferromagnetic", "kind_of_order_is_decided_in_this_method": true, "net_moment_μB_per_formula_unit": 0.0, "formation_energy_with_spin_orbit_eV_per_atom": -2.954, "band_gap_with_spin_orbit_eV": 3.04, "dimensions_of_bonding": 3, "is_polar": false, "nearest_neighbours_Å": {"Co–O": 2.03, "Sn–O": 2.04, "Pa–O": 2.12}, "neighbours": {"Co": "6 O (2 at 2.03 and 4 at 2.30 Å, the nearest two 180° apart) [CoO₆ octahedron, uneven bonds, angles 69 to 111°]", "Pa": "6 O (2 at 2.12, 2 at 2.19 and 2 at 2.22 Å) [PaO₆ octahedron, angles 73 to 106°]", "Sn": "6 O (2 at 2.04 and 4 at 2.09 Å) [SnO₆ octahedron, angles 77 to 103°]", "O1": "1 Co at 2.03 Å and 2 Pa at 2.19 Å", "O2": "1 Sn at 2.04 Å and 2 Pa at 2.22 Å", "O3": "1 Sn at 2.09 Å, 1 Pa at 2.12 Å and 1 Co at 2.30 Å"}, "shortest_distances_of_other_pairs_Å": {"Pa–Pa": 3.47, "Co–Sn": 3.52, "Co–Pa": 3.79, "Pa–Sn": 3.81}, "lowest_mixture_of_other_formulas": [{"formula": "Pa2O5", "space_group": "R-3m", "share_of_atoms": 0.583, "formation_energy_eV_per_atom": -3.954, "structure_is_from": "our own calculations"}, {"formula": "SnO2", "space_group": "P4_2/mnm", "share_of_atoms": 0.25, "formation_energy_eV_per_atom": -1.968, "structure_is_from": "the Materials Project"}, {"formula": "CoO", "space_group": "P6_3mc", "share_of_atoms": 0.167, "formation_energy_eV_per_atom": -1.233, "structure_is_from": "the Materials Project"}], "energy_above_that_mixture_meV_per_atom": 66}, "structure": {"cell": {"a": 6.729, "b": 6.856, "c": 7.045}, "sites": [["Co", "2a", 0, 0, 0], ["Pa", "4l", 0, 0.5, 0.2465], ["Sn", "2d", 0, 0, 0.5], ["O", "4g", 0.3017, 0, 0], ["O", "4h", 0.3038, 0, 0.5], ["O", "8n", 0, 0.1909, 0.2681]], "relaxed_in": "r²SCAN+U (U = 2.3 eV on Co)", "before_relaxation": {"source": "a calculated one from the Alexandria database", "space_group": "Cmmm", "cell": {"a": 6.819, "b": 6.927, "c": 7.063}, "sites": [["Co", "2a", 0, 0, 0], ["Pa", "4l", 0, 0.5, 0.2464], ["Sn", "2d", 0, 0, 0.5], ["O", "4g", 0.3036, 0, 0], ["O", "4h", 0.3055, 0, 0.5], ["O", "8n", 0, 0.1918, 0.2661]]}}, "notes_on_the_results": {"notes": ["Through its 6 O, Co shares edges with 2 Sn, and corners with 8 Pa. Through its 6 O, Pa shares edges with 2 Pa, and corners with 4 Co and 4 Sn. Through its 6 O, Sn shares edges with 2 Co, and corners with 8 Pa.", "The formation energy is relative to Co's fitted energy, tetragonal Pa, grey Sn and O₂'s fitted energy.", "The CoO in the mixture lies 4 meV per atom below its usual form, which is in space group Fm-3m (COD 1533087).", "Occupations of the d shells' natural orbitals, out of 1 for each spin, with U = 2.3 eV on Co: Co, majority 1.00 × 3, 0.99 × 2 and minority 0.99, 0.98, 0.12, 0.08, 0.04.", "The electrons with a U may settle in several states, and this is the lowest that a search found in this cell."]}, "run_times": {"relaxation_and_ground_state": ["The learned potential PET-OMat, first guess at the structure, which DFT may not use (12 atoms): 8 s on 4 vCPUs (AMD EPYC).", "r²SCAN+U single point, 13 runs: from 12 s (12 atoms, 32 k-points, light settings) to 2.3 min (12 atoms, 256 k-points, spin-polarised) on 4 vCPUs (Intel Xeon), summing to 12 min.", "r²SCAN+U single point (24 atoms, 128 k-points, spin-polarised): 72 s on 16 vCPUs (Intel Xeon).", "r²SCAN+U search for the lowest filling of the orbitals, 2 runs (spin-polarised, light settings): 32 s (24 atoms, 9 k-points) and 57 s (12 atoms, 3×3×3 k-mesh) on 4 vCPUs (Intel Xeon).", "r²SCAN+U relaxation (12 atoms, 72 k-points, spin-polarised, 9 steps): 74 s on 16 vCPUs (Intel Xeon).", "r²SCAN+U single point with band energies, 3 runs (24 atoms, spin-polarised): from 23 s (16 k-points, bands at 13 k-points) to 85 s (128 k-points, bands at 65 k-points) on 16 vCPUs, summing to 2.4 min.", "r²SCAN+U+SOC single point with band energies, 2 runs (24 atoms, 16 k-points): 2.6 min (bands at 13 k-points) and 25 min (with a search for the band edges over many further k-points) on 16 vCPUs (Intel Xeon).", "Together these used 9.5 vCPU-hours."]}}